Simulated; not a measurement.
{"formula": "YH3", "space_group": "P6_3cm", "property": "Bader charges", "method": {"name": "r²SCAN, with Bader's analysis of the density", "program": "our DFT code", "known_error": "In our tests on over 100 crystals, our DFT code's and VASP's mean charges of an element differed by 0.01 e in the median, and by about 0.3 e at most, in perchlorates, where our DFT code's match a calculation with all the electrons."}, "notes": ["A Bader charge is not an oxidation state: in a salt it's usually smaller, and in an alloy it also counts how the atoms share the space.", "Our own script averages the atoms' charges, and gives any maximum of the density on a bond between two like atoms of a non-metal or metalloid to those atoms."], "caution": "The crystal's structure or ground state is in some doubt; see the notes after the results.", "structure": {"cell": {"a": 6.331, "c": 6.607}, "sites": [["Y", "6c", 0.3292, 0, 0], ["H", "2a", 0, 0, 0.0651], ["H", "4b", "1/3", "2/3", 0.4545], ["H", "6c", 0.3001, 0, 0.3403], ["H", "6c", 0.3571, 0, 0.6586]], "relaxed_in": "r²SCAN", "starting_structure": "a calculated one from the Materials Project"}, "values": {"mean_charges_e": {"Y": 1.97, "H": -0.66}, "mean_basin_volumes_Å3": {"Y": 13.7, "H": 8.2}}, "ground_state": {"method": "r²SCAN", "program": "our DFT code", "energy_above_hull_meV_per_atom": 0, "magnetic_order": "none"}, "notes_on_the_results": {"notes": ["The remaining notes are on the crystal's structure and ground state.", "In r²SCAN, a gap as narrow as this crystal's is often half the real one, or less."]}, "run_times": {"this_property": ["Our DFT code, r²SCAN single point with Bader charges (24 atoms, 6×6×6 k-mesh): 17 s on 4 vCPUs (AMD EPYC)."]}}